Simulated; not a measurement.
{"formula": "Ba2Cu2TeSF2", "space_group": "P4mm", "property": "second-order optical susceptibility", "method": {"name": "r²SCAN perturbation theory to third order, for the electrons at low frequency with the ions held", "program": "The DFT code, with our own scripts for the figures over directions", "known_error": "In our tests on 17 crystals with gaps over 1.5 eV in r²SCAN, a main entry was typically 15% from the one measured with infrared light and at worst 3 times it, in NaNO₂, and small entries were far rougher."}, "notes": ["The response has local fields but no excitons, and keeps r²SCAN's own gap, which is about 1.5 eV on its k-mesh, though a mesh can miss the band edges.", "d is half of χ⁽²⁾, in Voigt's notation with x, y and z along a, b and c. Symmetry, and Kleinman's at low frequency, gives the entries that aren't listed, and all change sign in the inverted crystal.", "A powder's d is Kurtz and Perry's root mean square over orientations, which ignores phase matching. The largest d is a size, without its sign.", "Miller's ratio is the powder's d over the cube of the mean linear susceptibility.", "Copper's filled 3d levels lie too high in r²SCAN, which often makes the gap far too narrow, so the electrons' response may be several times too large.", "The values leave out spin–orbit coupling.", "The remaining notes are on the crystal's structure and ground state.", "r²SCAN puts Cu's and Ag's filled d levels too high, so such a compound's gap is typically 0.6 to 1.1 eV too narrow, and can close."], "caution": "Some of these results are doubtful; see the notes after them.", "values": {"powder_d_pm_per_V": 4.18, "largest_d_with_pump_and_harmonic_polarised_alike_pm_per_V": 4.96, "light_polarised_for_that_d": "at θ = 52° from z, at any φ", "d_pm_per_V": {"d31": 4.04, "d33": 1.36}, "refractive_indices_for_light_polarised": {"across c": 2.491, "along c": 2.088}, "miller_ratio_pm_per_V": 0.043}, "structure": {"cell": {"a": 4.242, "c": 9.36}, "sites": [["Ba", "1a", 0, 0, 0], ["Ba", "1b", 0.5, 0.5, 0.3331], ["Cu", "2c", 0.5, 0, 0.7016], ["Te", "1a", 0, 0, 0.5314], ["S", "1b", 0.5, 0.5, 0.8347], ["F", "2c", 0.5, 0, 0.1684]], "relaxed_in": "r²SCAN", "starting_structure": "a calculated one from the Open Quantum Materials Database"}, "ground_state": {"method": "r²SCAN", "program": "dft", "energy_above_hull_meV_per_atom": 20, "magnetic_order": "none"}, "notes_on_the_results": {"notes": ["A vibration at Γ is imaginary, at 31i cm⁻¹, so in r²SCAN the crystal would distort, unless zero-point motion or heat holds it. The values are for the structure as it stands."]}, "run_times": {"this_property": ["r²SCAN DFPT Raman tensors and χ⁽²⁾ with their ground state (8 atoms, 108 k-points, 324-point k-mesh for the density and further k-points of its own for the field's response): 3.4 min on 16 vCPUs (AMD EPYC)."]}}